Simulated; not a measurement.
{"formula": "MoPt", "space_group": "Pmma", "property": "relaxed structure and ground state", "method": {"name": "PBEsol", "program": "VASP 6.6.1", "in_general": "The crystal is relaxed with density functional theory in VASP, a plane-wave PAW code, using PBEsol, a GGA functional, with spin. DFT starts from a learned potential's guess (PET-MAD or PET-OMat) where that lies near the starting structure, and from the starting structure too where the guess goes far. A few collinear magnetic orders are tried wherever a moment survives, and the relaxation keeps the starting symmetry unless such an order lowers it. All this is at 0 K, for perfectly ordered crystals, without zero-point energy, spin–orbit coupling, a Hubbard U or long-range dispersion forces. VASP gives the energies, forces and stresses, and our own optimiser moves the atoms and the cell, with the stress corrected for the finite cutoff."}, "values": {"volume_Å3_per_atom": 14.88, "density_g_per_cm3": 16.24, "formation_energy_eV_per_atom": -0.357, "band_gap_eV": 0.0, "magnetic_order": "none"}, "structure": {"cell": {"a": 4.455, "b": 2.719, "c": 4.913}, "sites": [["Mo", "2e", 0.25, 0, 0.1639], ["Pt", "2f", 0.25, 0.5, 0.6644]], "relaxed_in": "PBEsol", "starting_structure": "a calculated one from the Materials Project", "before_relaxation": {"space_group": "Pmma", "cell": {"a": 4.477, "b": 2.734, "c": 4.958}, "sites": [["Mo", "2e", 0.25, 0, 0.1618], ["Pt", "2f", 0.25, 0.5, 0.6627]]}}, "notes_on_the_results": {"notes": ["Relaxed MoPt: space group Pmma, 4 atoms in the primitive cell, 14.88 Å³ per atom, 16.24 g/cm³", "Neighbours: Mo has 4 Mo (2 at 2.72 and 2 at 2.75 Å) and 8 Pt (4 at 2.74 and 4 at 2.81 Å) [anticuboctahedron]. Pt has 4 Pt (2 at 2.72 and 2 at 2.75 Å) and 8 Mo (4 at 2.74 and 4 at 2.81 Å) [anticuboctahedron].", "Formation energy: −0.357 eV per atom, from bcc Mo (space group Im-3m) and fcc Pt (space group Fm-3m).", "Magnetism: no moments. No lower state came from starting with parallel or opposed spins.", "Band gap (PBEsol): none, so it is a metal. The density of states at the Fermi level, averaged over about 0.1 eV, is 0.81 per eV per atom."]}, "run_times": {"this_calculation": ["VASP, PBEsol single point, 9 runs (light settings): from 15 s (4 atoms, 400 k-points) to 74 s (8 atoms, 192 k-points, spin-polarised) on 16 vCPUs, summing to 5.6 min.", "The learned potential PET-OMat, finite-difference Hessian to precondition DFT's relaxation, 2 runs (4 atoms): 8 to 10 s each on 4 vCPUs (AMD EPYC).", "VASP, PBEsol relaxation, 2 runs (4 atoms, 3 steps): 65 s (320 k-points) and 2.0 min (1,800 k-points) on 16 vCPUs.", "VASP, PBEsol single point with band energies (4 atoms, 672 k-points, bands at 330 k-points): 43 s on 16 vCPUs (Intel Xeon).", "Together these used 2.5 vCPU-hours."]}}